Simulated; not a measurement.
{"formula": "YbHCl", "space_group": "P4/nmm", "property": "dielectric response", "method": {"name": "r²SCAN perturbation theory, at 0 K", "program": "dft", "known_error": "In our tests against measurements, in r²SCAN, electronic permittivities over 5, in transition metals' compounds, were typically 16% too high (12 crystals), and static ones under 20 in those compounds were 13% off (10, mostly measured at room temperature)."}, "notes": ["In our tests on crystals that have gaps under 1.5 eV and no Pb or Bi, the electronic permittivity was up to 40% off.", "The indices and the reflectance, at normal incidence, hold well below the gap and above the vibrations, and the polarisability is by Clausius and Mossotti's relation. A single permittivity is a mean over directions, and the single index and the reflectance follow from the mean electronic permittivity. The principal indices are listed lowest first, and the birefringence is their spread.", "Tensors have x along a and y in the plane of a and b, and a Born tensor is that of the atom at its site's listed position, with a row for each direction of the field.", "The listed frequencies are harmonic, at Γ and transverse, with each degenerate set given once. Stability away from Γ wasn't calculated.", "The remaining notes are on the crystal's structure and ground state.", "r²SCAN binds trivalent Yb too weakly, by about 0.6 eV for each Yb atom beyond its usual error, and divalent YbCl₂ by 0.4, in our tests against measurement.", "r²SCAN puts ytterbium's filled 4f states too high, so the real gap may be much wider than r²SCAN's.", "The ground state's two gaps alone don't show whether spin–orbit coupling has inverted the bands.", "With spin–orbit coupling a gap in r²SCAN is usually too narrow, unless the bands are inverted, so it needn't be nearer the real one than the gap without."], "caution": "Some of these results are doubtful; see the notes after them.", "structure": {"origin_choice": 2, "cell": {"a": 3.76, "c": 6.861}, "sites": [["Yb", "2c", 0.25, 0.25, 0.1918], ["H", "2a", 0.75, 0.25, 0], ["Cl", "2c", 0.25, 0.25, 0.651]], "relaxed_in": "r²SCAN", "starting_structure": "a calculated one from the Materials Project"}, "values": {"static_permittivity": 10.6, "electronic_permittivity": 5.8, "ionic_permittivity": 4.79, "refractive_index": 2.41, "principal_refractive_indices": [2.276, 2.472, 2.472], "birefringence": 0.196, "reflectance_below_the_gap": 0.171, "electronic_polarisability_Å3_per_formula_unit": 7.12, "static_permittivity_tensor": [[10.1, 0, 0], [0, 10.1, 0], [0, 0, 11.6]], "electronic_permittivity_tensor": [[6.11, 0, 0], [0, 6.11, 0], [0, 0, 5.18]], "born_charges_e": [{"site": "Yb", "mean": 2.09, "tensor": [[2.12, 0, 0], [0, 2.12, 0], [0, 0, 2.04]]}, {"site": "H", "mean": -0.81, "tensor": [[-0.83, 0, 0], [0, -0.83, 0], [0, 0, -0.77]]}, {"site": "Cl", "mean": -1.28, "tensor": [[-1.29, 0, 0], [0, -1.29, 0], [0, 0, -1.27]]}], "infrared_active_frequencies_cm-1": [120, 152, 868, 1049], "permittivity_that_each_adds": [1.96, 2.04, 0.61, 0.17], "other_optical_frequencies_cm-1": [79, 97, 198, 208, 996, 1026], "highest_polar_longitudinal_frequency_cm-1": 1101}, "ground_state": {"method": "r²SCAN", "program": "dft", "energy_above_hull_meV_per_atom": 0, "magnetic_order": "none"}, "notes_on_the_results": {"notes": ["The least direct gap is only 0.57 eV in r²SCAN, whose gaps are usually too narrow, so the electronic permittivity and the figures that grow with it may be too large. In our tests r²SCAN's ε∞ was 7% above measurement in GaAs, but 29% in Cu₂O, whose band edge has d states.", "Of the 4.79 that the ions add to the mean permittivity, 2.04 comes from the vibration at 152 cm⁻¹ (kinetic energy 83% Cl and 17% Yb), 1.96 from that at 120 cm⁻¹ (83% Cl and 17% Yb) and 0.61 from that at 868 cm⁻¹ (100% H). The polar vibrations' mean frequency, weighted by what each adds and taken over inverse squares, is 146 cm⁻¹.", "The lowest optical vibration's kinetic energy is 95% Yb, and the highest one's 99% H.", "Spin–orbit coupling more than halves the gap in r²SCAN, so these values, which leave it out, may be far off.", "The structure's symmetry forbids piezoelectricity."]}, "run_times": {"this_property": ["r²SCAN DFPT Γ-point phonons, permittivity and Born charges with their ground state (6 atoms, 384 k-points, 1,536-point k-mesh for the field's response in a reduced basis, 3,240-point k-mesh for the sum of the electric susceptibility): 2.5 min on 16 vCPUs (AMD EPYC)."]}}